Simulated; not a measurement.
{"formula": "SiP2O7", "space_group": "P6_3/m", "property": "Bader charges", "method": {"name": "r²SCAN, with Bader's analysis of the density", "program": "our DFT code", "known_error": "In our tests on over 100 crystals, our DFT code's and VASP's mean charges of an element differed by 0.01 e in the median, and by about 0.3 e at most, in perchlorates, where our DFT code's match a calculation with all the electrons."}, "notes": ["A Bader charge is not an oxidation state: in a salt it's usually smaller, and in an alloy it also counts how the atoms share the space.", "Our own script averages the atoms' charges, and gives any maximum of the density on a bond between two like atoms of a non-metal or metalloid to those atoms.", "The remaining notes are on the crystal's structure and ground state.", "A real form can lie above another if it is made at high pressure or temperature. DFT can also misrank two forms, as r²SCAN puts rutile above anatase, and hcp Co above bcc.", "The gap in r²SCAN is typically 20 to 30% too narrow, by our tests."], "structure": {"cell": {"a": 4.72, "c": 12.032}, "sites": [["Si", "2b", 0, 0, 0], ["P", "4f", "1/3", "2/3", 0.12], ["O", "2c", "1/3", "2/3", 0.25], ["O", "12i", 0.064, 0.3298, 0.086]], "relaxed_in": "r²SCAN", "starting_structure": "a calculated one from the Open Quantum Materials Database"}, "values": {"mean_charges_e": {"Si": 3.39, "P": 3.95, "O": -1.61}, "mean_basin_volumes_Å3": {"Si": 2.4, "P": 2.7, "O": 14.5}}, "ground_state": {"method": "r²SCAN", "program": "our DFT code", "energy_above_hull_meV_per_atom": 6, "magnetic_order": "none"}, "notes_on_the_results": {"notes": ["The basins leave out 6% of the cell, where the density is under 0.001 electrons per bohr³.", "The remaining notes are on the crystal's structure and ground state.", "The crystal lies 6 meV per atom above another structure of this formula, a measured one (COD 8103663) in space group P2_1/c."]}, "run_times": {"this_property": ["Our DFT code, r²SCAN single point with Bader charges (20 atoms, 192 k-points): 27 s on 4 vCPUs (AMD EPYC)."]}}